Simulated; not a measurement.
{"formula": "Zn3SeS2", "space_group": "Cc", "property": "point defect", "of": {"defect": "interstitial S"}, "method": {"name": "r²SCAN supercell at one k-point, searched from several starting structures in PBEsol, corrected for its size, and set against HSE06's band edges", "program": "VASP 6.6.1, with our DFT code for the band edges and the permittivity, and pydefect 0.10.1 for the correction", "known_error": "This sort of defect wasn't checked systematically, but donors' levels deeper than 0.1 eV were 0.4 eV from measured ones on average, and anion vacancies' 0.6 eV; formation energies were 0.5 eV off for Schottky and Frenkel pairs, nearly all in halides, and a like calculation of neutral oxygen vacancies was 0.8 eV off."}, "notes": ["The remaining notes are on the crystal's structure and ground state.", "The gap in r²SCAN is typically 20 to 30% too narrow, by our tests."], "caution": "Some of these results are doubtful; see the notes after them.", "values": {"host_band_gap_eV": 2.98, "stable_charges": [1, 0, -2], "transition_levels": [{"charges": "+1/0", "above_valence_band_eV": 0.64, "below_conduction_band_eV": 2.34}, {"charges": "0/-2", "above_valence_band_eV": 2.9, "below_conduction_band_eV": 0.09}], "formation_energy_with_fermi_level_at_valence_band_top_eV": {"+1": 2.05, "0": 2.7, "-2": 8.49}, "formation_energy_with_fermi_level_in_mid_gap_eV": 2.7, "growth_for_these_energies": {"favours_the_defect": "most", "chemical_potentials_from_elements_at_0_K_eV": {"S": -0.26}, "in_equilibrium_with": ["the phases into which the crystal would decompose, in its place", "elemental Se", "solid ZnS from the Materials Project", "solid ZnSe from the Materials Project"]}, "opposite_growth": {"chemical_potentials_from_elements_at_0_K_eV": {"S": -1.96}, "in_equilibrium_with": ["the phases into which the crystal would decompose, in its place", "elemental Zn", "solid ZnS from the Materials Project"], "adds_to_formation_energy_eV": 1.7}, "unpaired_electrons": {"+1": 1, "0": 0, "-2": 0}, "capture_of_a_carrier": {"charge_before": 1, "captures": "electron", "zero_phonon_line_eV": 2.34, "relaxation_energy_eV": 0.37, "mean_phonon_energy_meV": 36, "huang_rhys_factor": null, "classical_barrier_to_nonradiative_capture_eV": 2.62, "emission_peak_if_radiative_eV": 1.97, "emission_width_at_300_K_eV": 0.35}}, "structure": {"cell": {"a": 6.712, "b": 11.63, "c": 6.71, "beta": 109.46}, "sites": [["Zn", "4a", 0, 0.0828, 0], ["Zn", "4a", 0.0152, 0.2437, 0.5009], ["Zn", "4a", 0.0183, 0.4102, 0.0132], ["Se", "4a", 0.386, 0.0848, 0.1288], ["S", "4a", 0.3857, 0.2524, 0.6301], ["S", "4a", 0.3865, 0.417, 0.1297]], "relaxed_in": "r²SCAN", "starting_structure": "a calculated one from the Alexandria database"}, "ground_state": {"method": "r²SCAN", "program": "our DFT code", "energy_above_hull_meV_per_atom": 6, "magnetic_order": "none"}, "notes_on_the_results": {"notes": ["Charges from +2 to −2 were calculated, in a supercell of 48 atoms whose images lie 10.3 Å apart. There, at one mean-value k-point, away from Γ, VASP relaxed 16 defect structures with PBEsol, and then, with r²SCAN, the best at each charge that the defect held. A relaxation stops, often at its first step in the second functional, once it is predicted to gain under 4 meV more in the first or 8 meV in the second, and that gain is counted. One that runs out of steps may have up to 50 meV left. The size correction (after Kumagai and Oba) uses a static permittivity of 8.9.", "Aligned by the mean electrostatic potential, HSE06's valence-band top lies 0.40 eV below r²SCAN's, and its conduction-band bottom 0.21 eV above r²SCAN's, whose gap is 2.37 eV with the supercell's settings. Unless it is said below, a deep level stays put while those edges move, so its depth changes by that edge's shift.", "The level (0/−2) takes more than one electron at once (negative U), and there the charge −1 lies 0.15 eV higher with its hole self-trapped (and its self-interaction taken out).", "At a charge of −2, it has 4 Zn at 2.23 to 2.33 Å. At a charge of 0, it has 1 S at 2.08 Å and 1 Zn at 2.20 Å, and one S atom has moved 0.8 Å away from it. At a charge of +1, with one unpaired electron and 60% of the atoms' spin on two S, it has 1 S at 1.99 Å and 1 Zn at 2.34 Å, and one S atom has moved 0.9 Å away from it.", "These energies put the crystal 6 meV per atom above its competing phases of other formulas, which is within the functional's error, so it is taken as level with them, which narrows the chemical potentials' range or fixes them. From its element at 0 K, whatever else that would form, it costs 0.26 eV less.", "At a charge of +1 the defect can capture an electron from the conduction-band bottom, which frees 2.34 eV. The atoms then move, by 6.5 amu^½ Å in mass-weighted distance, and give 0.37 eV to phonons, so the emission peaks at 1.97 eV. Of that relaxation, 0.12 eV is the correction for the cell's size, mostly for the ions' polarisation beyond it. The motion and its forces are only those within the cell. By the forces that set off that motion, the phonons' mean energy is 36 meV, and so the Huang–Rhys factor is 10. That makes the band 0.27 eV wide at half its height in the cold, and 0.35 eV at 300 K. The two states' parabolas cross 2.6 eV up, which is the classical barrier to capture without light. Any error in HSE06's gap passes into these energies. Stiff modes rule the phonons' mean energy, and far softer ones the atoms' motion, so that Huang–Rhys factor can't be trusted. In our tests in GaN, this method's emission peaks were 0.15 to 0.9 eV too low.", "That near the conduction-band bottom, and at so high a charge, (0/−2) may not lie in the gap at all, given the error of the correction for the cell's size.", "With the Fermi level at the valence-band top, the formation energy is 5.74 eV at a charge of −1. By these runs that charge is never stable.", "The level (0/−2) lies inside r²SCAN's own conduction band, and would leave the gap if it moved with that edge to HSE06's. Each charge's spin was chosen at a k-point that splits degenerate levels, and in PBEsol unless another came close there, so a higher one may be the true one. Only its likeliest places were calculated, so a lower one may have been missed. Only the nearest neighbours are listed, so longer bonds may be left out. HSE06 often makes so wide a gap too narrow, by a few tenths of an eV or, in the widest, by over 2 eV, so levels may lie further from one edge or both than is given, and one just inside the true gap may be missed. The edges' error also passes into the formation energies of charged states, and of those with a shallow or localised carrier."]}, "run_times": {"this_property": ["Our DFT code, r²SCAN single point (12 atoms, 36 k-points): 7 s on 4 vCPUs (Intel Xeon 6975P-C).", "Our DFT code, HSE06 single point with band energies (12 atoms, 36 k-points, bands at 1 k-point): 80 s on 16 vCPUs (AMD EPYC).", "Our DFT code, r²SCAN single point with band energies (12 atoms, 100 k-points, bands at 4 k-points): 27 s on 4 vCPUs (AMD EPYC).", "Our DFT code, r²SCAN DFPT Γ-point phonons, permittivity and Born charges with their ground state (12 atoms, 4×4×4 k-mesh, further k-points of its own for the field's response): 79 s on 16 vCPUs (AMD EPYC).", "pydefect, finite-size charge corrections, 22 runs: 2 to 5 s each on 4 vCPUs, summing to 48 s.", "Its runs, timed or not, include those on the perfect crystal, and any on an element, but not those behind its hull of competing phases."]}}